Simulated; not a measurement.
{"material": "amorphous SiO₂/largely crystalline HfO₂ with an oxide layer of 50% B and 50% Ca, at 10.9×10¹⁴ cations/cm²", "family": "thinner and thicker dipole layers between amorphous silica and largely crystalline hafnia", "design": {"dopant": "B", "codopant": "Ca", "share": 50, "cations": 12}, "added_cations_1e14_per_cm2": {"B": 5.44, "Ca": 5.44}, "method": "Learned potentials made this structure. NEP89 quenched the two films, and PET-MAD relaxed them, and then, with every mass set to 25 u, melted the middle of the stack at 5000 K, held it at 3200 K for 4.5 ps, cooled it to 1400 K in 9 ps and then to 100 K, and relaxed it. r²SCAN at 500 eV (PAW, Γ point, dipole correction) then relaxed it for up to 12 steps, towards 0.12 eV/Å. Atoms tagged 0 stayed where the potentials put them, and those tagged 2 moved as one body. The undoped stacks' and crystalline oxides' values were calculated beforehand in the DFT code, with the same PAW files. A threshold shift is the vacuum step of a blank, which is the same stack with a layer of HfO₂, less this stack's. The blank's layer has as many cations as this one. What HSE06 adds to the blank is taken from a blank with eight. No cell was tested for whether bonds still join the silica to the hafnia.", "check_against_measurements": "At this dose the method failed its check. With La, Al and Y, mean shifts from the blank were 0.37 V off, where predicting no shift gives 0.29, though the three came out in the measured order. From the stack with no layer, which wasn't the check's zero, they were 0.20 V off. The measured values were interpolated or scaled from other doses, and the other elements and quantities are unchecked at this one. No measured shift was compared for B. No measured shift was compared for Ca.", "limits": "There is no silicon channel, gate metal or fixed charge, and the layer was put at the interface by hand. The potentials have no explicit long-range electrostatics. PET-MAD's energies favour large dipoles more than r²SCAN's do, so it probably exaggerates differences between layers. The slab's free faces can set its gap. The melt's height is fixed by an assumed volume for each oxide, which the added thickness mostly repeats.", "note": "This is one small glass. Its step scatters from glass to glass by 0.6 to 1.2 V, depending on the layer, so only the mean of many is a prediction. A state's shares are as the DFT code divides it among the atoms, and another division would give other shares.", "zero_of_the_shifts": "The blank only adds HfO₂ to HfO₂, which should shift nothing, yet its vacuum step lies 0.41 ± 0.05 V from that of the stack with no layer, for an unknown cause. So the zero of these shifts is unsure by about that much, and those from the blank were mostly more negative than the measured ones.", "threshold_shift_of_all_cells_V": {"mean": -0.853, "standard_error": 0.074, "cells": 128, "mean_from_the_stack_with_no_layer": -0.443}, "r2SCAN": {"vacuum_step_hafnia_less_silica_eV": -0.968, "slab_gap_eV": 3.776, "highest_filled_state_shares": {"O": 0.94, "Si": 0.02, "Hf": 0.01, "Ca": 0.02, "B": 0.0}, "lowest_empty_state_shares": {"O": 0.4, "Si": 0.0, "Hf": 0.59, "Ca": 0.0, "B": 0.01}, "threshold_shift_V": -0.582, "largest_force_left_eV_per_angstrom": 0.053, "dopants": {"B": {"effective_coordination_number": 2.92, "oxygen_bond_angstrom": 1.37, "share_of_its_oxygens_on_Si": 0.12, "share_of_its_oxygens_on_Hf": 0.71}, "Ca": {"effective_coordination_number": 5.06, "oxygen_bond_angstrom": 2.363, "share_of_its_oxygens_on_Si": 0.42, "share_of_its_oxygens_on_Hf": 0.58}}, "Si_O_Si_bridges": 43, "oxygens_on_one_Si": 10, "O_O_bonds": 0}, "structure_from_the_learned_potentials": {"cell_angstrom": [10.5, 10.5, 30.0], "elements": "O Si O Si O O O Si O O Si Si O O Si Si O Si O Si O O O O O O Si O O Si Si O Si O O O O O O O O O Si O Si Si Si Si O O O O O O O O Si Si O O O O Si Si O O Si O O O O Si O O Hf O Hf O O O O O O O Hf Hf O Hf O O O O O O O O O O O Hf O Hf O O O Hf Hf O Hf O Hf O O O O Hf O O O O O Hf Hf Hf O Hf O Hf O O O O O Hf Hf O Hf Hf Hf O Hf O Hf O O Ca Ca O O O B Ca B O O O O Ca O O B B O B B O O O O Ca Ca", "tags": "100110101110011100010110001110011100100000011001011110001000101100111110121121111111111222122111222222212111222122212121222111112221211222211122111111111111111111111111111", "positions_angstrom": [[4.843, 0.454, 14.405], [8.084, 5.656, 6.794], [2.458, 1.23, 7.99], [10.097, 3.212, 14.4], [3.983, 5.82, 10.023], [4.621, 7.228, 5.699], [2.59, 3.306, 9.989], [8.967, 0.831, 7.378], [3.581, 7.143, 13.073], [6.09, 8.021, 10.824], [3.435, 4.476, 10.799], [7.81, 8.662, 6.995], [7.625, 8.585, 8.628], [8.469, 7.156, 10.539], [2.161, 6.557, 12.393], [6.614, 9.198, 9.733], [8.011, 5.58, 8.422], [2.859, 3.557, 5.961], [8.404, 7.239, 6.467], [7.358, 7.272, 11.672], [5.014, 1.647, 7.436], [7.864, 8.494, 12.636], [9.012, 4.073, 13.518], [6.356, 9.006, 6.363], [0.539, 3.223, 8.158], [4.599, 8.04, 8.162], [5.819, 2.633, 11.39], [9.072, 4.718, 10.795], [5.563, 7.343, 14.837], [5.016, 5.669, 6.113], [3.93, 6.607, 8.588], [7.37, 10.234, 10.752], [1.254, 7.397, 9.452], [2.497, 4.978, 12.023], [9.648, 1.973, 6.429], [4.716, 5.544, 7.691], [1.126, 0.922, 10.571], [10.43, 6.488, 9.146], [6.643, 5.344, 6.029], [5.637, 10.237, 8.952], [2.336, 6.854, 8.346], [2.965, 3.714, 7.572], [6.07, 1.26, 8.584], [7.228, 3.212, 11.905], [3.975, 7.066, 14.74], [10.417, 3.417, 6.64], [4.815, 8.59, 6.633], [9.645, 0.359, 14.242], [9.85, 0.458, 8.672], [9.849, 9.64, 11.082], [9.235, 9.813, 15.443], [0.789, 2.699, 13.461], [1.82, 7.249, 10.95], [3.967, 4.629, 5.366], [7.546, 1.38, 7.936], [0.984, 8.976, 9.238], [8.47, 9.825, 11.857], [3.644, 0.997, 6.848], [3.87, 9.921, 6.418], [9.304, 4.615, 6.409], [4.74, 3.817, 11.464], [1.226, 3.705, 5.657], [9.023, 5.915, 9.673], [8.196, 4.459, 12.164], [8.76, 9.914, 6.59], [3.258, 1.998, 5.601], [0.244, 10.285, 9.852], [8.594, 0.424, 13.032], [5.956, 2.221, 9.843], [7.273, 5.834, 12.404], [9.517, 1.744, 15.099], [2.073, 2.758, 8.524], [8.978, 5.683, 17.167], [3.18, 9.178, 22.812], [0.176, 4.494, 17.819], [9.356, 0.133, 19.237], [1.428, 8.064, 23.098], [1.332, 7.96, 20.928], [5.054, 7.983, 20.997], [8.104, 8.635, 17.129], [3.022, 10.06, 12.34], [0.772, 9.992, 17.366], [6.316, 1.923, 18.711], [10.204, 8.011, 18.98], [3.12, 1.38, 20.397], [5.258, 3.824, 19.054], [4.724, 5.371, 20.121], [10.178, 0.151, 24.201], [8.427, 4.248, 24.627], [4.926, 4.248, 24.634], [9.354, 7.451, 15.535], [8.43, 1.442, 24.576], [1.43, 9.502, 24.624], [1.128, 5.638, 19.166], [8.397, 7.408, 20.765], [5.288, 4.887, 17.471], [10.177, 9.178, 22.811], [8.426, 9.5, 24.626], [4.927, 6.691, 24.577], [3.179, 5.398, 24.203], [10.175, 1.401, 22.616], [3.18, 0.147, 24.203], [1.425, 6.692, 24.57], [6.447, 7.577, 18.829], [1.424, 1.444, 24.573], [10.368, 1.612, 20.397], [10.466, 6.612, 20.422], [4.935, 2.616, 20.948], [6.678, 0.149, 24.203], [3.18, 3.928, 22.812], [8.426, 2.813, 23.101], [2.118, 3.988, 17.381], [6.674, 3.929, 22.813], [3.18, 1.401, 22.621], [4.928, 9.499, 24.63], [9.73, 0.782, 17.34], [6.672, 6.652, 22.621], [9.511, 4.537, 19.839], [6.675, 9.18, 22.811], [1.469, 2.662, 20.939], [10.177, 6.65, 22.616], [8.426, 8.064, 23.1], [6.676, 5.397, 24.205], [8.288, 8.704, 19.141], [7.141, 4.49, 19.908], [6.428, 1.18, 20.624], [1.289, 0.207, 20.425], [1.562, 9.132, 19.101], [1.43, 4.25, 24.626], [3.179, 6.651, 22.619], [4.931, 1.442, 24.579], [3.05, 2.047, 16.468], [8.429, 6.689, 24.571], [1.839, 0.994, 12.472], [4.858, 9.154, 19.325], [10.179, 3.926, 22.811], [4.928, 8.061, 23.102], [1.429, 2.812, 23.099], [10.179, 5.398, 24.2], [3.379, 2.084, 13.372], [6.27, 6.472, 20.538], [3.255, 8.069, 18.645], [4.927, 2.811, 23.103], [6.676, 1.403, 22.619], [3.222, 8.376, 15.398], [3.059, 6.044, 17.644], [2.505, 3.732, 14.82], [0.667, 6.39, 16.657], [0.091, 3.919, 15.739], [3.42, 5.709, 15.376], [8.353, 3.926, 20.147], [3.775, 10.432, 16.313], [8.842, 8.621, 16.028], [0.616, 10.422, 13.793], [5.664, 10.329, 17.72], [0.986, 6.702, 13.42], [7.746, 0.932, 17.142], [1.054, 8.234, 14.925], [10.385, 2.394, 18.38], [5.416, 1.378, 12.325], [9.843, 6.485, 16.478], [4.53, 1.317, 13.435], [3.49, 2.694, 18.781], [6.571, 0.856, 17.782], [2.864, 2.841, 17.509], [8.387, 2.625, 20.802], [3.194, 10.483, 18.884], [6.992, 9.902, 20.042], [4.735, 0.128, 20.778], [6.683, 6.436, 16.606], [4.864, 9.154, 12.988]]}, "structure_after_r2SCAN": {"cell_angstrom": [10.5, 10.5, 30.0], "elements": "O Si O Si O O O Si O O Si Si O O Si Si O Si O Si O O O O O O Si O O Si Si O Si O O O O O O O O O Si O Si Si Si Si O O O O O O O O Si Si O O O O Si Si O O Si O O O O Si O O Hf O Hf O O O O O O O Hf Hf O Hf O O O O O O O O O O O Hf O Hf O O O Hf Hf O Hf O Hf O O O O Hf O O O O O Hf Hf Hf O Hf O Hf O O O O O Hf Hf O Hf Hf Hf O Hf O Hf O O Ca Ca O O O B Ca B O O O O Ca O O B B O B B O O O O Ca Ca", "tags": "100110101110011100010110001110011100100000011001011110001000101100111110121121111111111222122111222222212111222122212121222111112221211222211122111111111111111111111111111", "positions_angstrom": [[4.656, 0.665, 14.427], [8.084, 5.656, 6.794], [2.458, 1.23, 7.99], [9.988, 3.43, 14.307], [3.984, 5.852, 10.027], [4.621, 7.228, 5.699], [2.576, 3.35, 9.989], [8.967, 0.831, 7.378], [3.467, 7.37, 12.974], [6.081, 8.083, 10.812], [3.432, 4.514, 10.799], [7.81, 8.662, 6.995], [7.625, 8.585, 8.628], [8.472, 7.2, 10.537], [2.124, 6.616, 12.358], [6.623, 9.221, 9.716], [8.011, 5.58, 8.422], [2.859, 3.557, 5.961], [8.404, 7.239, 6.467], [7.341, 7.351, 11.651], [5.014, 1.647, 7.436], [7.887, 8.576, 12.598], [8.882, 4.288, 13.489], [6.356, 9.006, 6.363], [0.539, 3.223, 8.158], [4.599, 8.04, 8.162], [5.789, 2.654, 11.374], [9.007, 4.75, 10.776], [5.439, 7.681, 14.637], [5.016, 5.669, 6.113], [3.93, 6.607, 8.588], [7.398, 10.281, 10.684], [1.243, 7.401, 9.424], [2.538, 5.04, 12.05], [9.648, 1.973, 6.429], [4.716, 5.544, 7.691], [1.149, 0.982, 10.483], [10.43, 6.488, 9.146], [6.643, 5.344, 6.029], [5.637, 10.237, 8.952], [2.336, 6.854, 8.346], [2.965, 3.714, 7.572], [6.07, 1.26, 8.584], [7.188, 3.237, 11.902], [3.866, 7.308, 14.621], [10.417, 3.417, 6.64], [4.815, 8.59, 6.633], [9.511, 0.595, 14.159], [9.85, 0.458, 8.672], [9.89, 9.702, 11.096], [8.968, 10.121, 15.34], [0.638, 2.879, 13.338], [1.786, 7.26, 10.916], [3.967, 4.629, 5.366], [7.546, 1.38, 7.936], [0.984, 8.976, 9.238], [8.48, 9.903, 11.807], [3.644, 0.997, 6.848], [3.87, 9.921, 6.418], [9.304, 4.615, 6.409], [4.746, 3.861, 11.432], [1.226, 3.705, 5.657], [9.008, 5.951, 9.669], [8.087, 4.543, 12.115], [8.76, 9.914, 6.59], [3.258, 1.998, 5.601], [0.268, 10.304, 9.831], [8.523, 0.59, 12.897], [5.943, 2.222, 9.838], [7.149, 5.904, 12.326], [9.36, 1.995, 14.984], [2.073, 2.758, 8.524], [8.798, 5.978, 16.916], [2.851, 9.617, 22.602], [-0.025, 4.843, 17.665], [9.104, 0.493, 19.062], [1.098, 8.503, 22.887], [0.989, 8.386, 20.727], [4.739, 8.405, 20.796], [7.802, 8.836, 16.905], [2.887, 10.199, 12.43], [0.524, 10.401, 17.18], [6.061, 2.336, 18.498], [9.889, 8.389, 18.743], [2.82, 1.798, 20.202], [4.98, 4.225, 18.851], [4.398, 5.793, 19.874], [9.849, 0.59, 23.99], [8.098, 4.687, 24.416], [4.597, 4.687, 24.423], [9.187, 7.775, 15.32], [8.1, 1.881, 24.365], [1.101, 9.941, 24.414], [0.857, 6.068, 18.981], [8.068, 7.829, 20.546], [5.101, 5.263, 17.28], [9.848, 9.617, 22.6], [8.098, 9.939, 24.416], [4.598, 7.13, 24.366], [2.85, 5.837, 23.992], [9.846, 1.84, 22.405], [2.851, 0.586, 23.992], [1.096, 7.131, 24.359], [6.116, 7.985, 18.626], [1.095, 1.883, 24.362], [10.072, 2.0, 20.224], [10.146, 7.017, 20.204], [4.64, 3.037, 20.749], [6.349, 0.588, 23.992], [2.851, 4.367, 22.601], [8.097, 3.252, 22.89], [1.93, 4.401, 17.248], [6.345, 4.368, 22.602], [2.85, 1.84, 22.41], [4.599, 9.938, 24.419], [9.482, 1.173, 17.179], [6.343, 7.091, 22.41], [9.208, 4.968, 19.644], [6.346, 9.619, 22.6], [1.153, 3.086, 20.725], [9.848, 7.089, 22.406], [8.097, 8.503, 22.89], [6.347, 5.836, 23.994], [7.968, 9.094, 18.923], [6.84, 4.92, 19.725], [6.132, 1.601, 20.419], [1.008, 0.621, 20.262], [1.247, 9.536, 18.941], [1.102, 4.689, 24.416], [2.85, 7.09, 22.408], [4.602, 1.881, 24.368], [2.729, 2.398, 16.286], [8.1, 7.128, 24.36], [1.741, 1.16, 12.425], [4.546, 9.573, 19.135], [9.85, 4.365, 22.601], [4.599, 8.5, 22.891], [1.1, 3.251, 22.888], [9.85, 5.837, 23.989], [3.266, 2.279, 13.262], [5.936, 6.888, 20.328], [2.934, 8.492, 18.46], [4.598, 3.25, 22.892], [6.347, 1.842, 22.408], [3.048, 8.526, 15.367], [2.826, 6.481, 17.439], [2.363, 4.041, 14.606], [0.488, 6.706, 16.428], [-0.017, 4.158, 15.618], [3.392, 5.915, 15.22], [8.051, 4.348, 19.948], [3.369, 10.739, 16.222], [8.608, 8.898, 15.853], [0.491, 10.631, 13.776], [5.336, 10.749, 17.536], [0.932, 6.677, 13.376], [7.485, 1.235, 16.987], [0.926, 8.387, 14.7], [10.114, 2.784, 18.223], [5.313, 1.427, 12.314], [9.663, 6.789, 16.242], [4.386, 1.481, 13.413], [3.254, 3.041, 18.575], [6.286, 1.237, 17.593], [2.611, 3.216, 17.321], [8.08, 3.052, 20.594], [2.874, 10.888, 18.705], [6.697, 10.331, 19.809], [4.441, 0.555, 20.573], [6.51, 6.769, 16.446], [4.848, 9.391, 12.974]]}, "run_times": ["melt and quench of 2 cells with the learned potential PET-MAD, 64 runs (171 atoms): 2,069 to 6,524 s each on 4 vCPUs (AMD EPYC, Intel Xeon).", "r²SCAN relaxation, 128 runs (171 atoms): 123 to 849 s each on 16 vCPUs (AMD EPYC, Intel Xeon).", "HSE06 single point, 4 runs (171 atoms): 473 to 707 s each on 16 vCPUs (AMD EPYC)."]}